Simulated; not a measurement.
{"formula": "K2AgCaF6", "space_group": "P4/mmm", "property": "band gap", "method": {"name": "HSE06, without phonons or spin–orbit coupling", "program": "dft", "known_error": "In our tests HSE06 left no gap in two magnets that are measured to have one of about 1 eV or more."}, "notes": ["The calculation keeps the crystal's symmetry, so it could miss a gap that needs orbitals or charges to order, or atoms to pair.", "The remaining notes are on the crystal's structure and ground state.", "Without a U, r²SCAN can turn an insulating oxide or halide with moments into a metal.", "r²SCAN can give a metal moments that are too large, or that the real one lacks, and can choose the wrong order."], "caution": "The crystal's structure or ground state is in some doubt; see the notes after the results.", "values": {"band_gap_eV": 0.0, "sizes_of_the_largest_moments_within_atomic_spheres_μB": {"Ag": 0.62}}, "structure": {"cell": {"a": 4.395, "c": 8.68}, "sites": [["K", "2g", 0, 0, 0.2354], ["Ag", "1c", 0.5, 0.5, 0], ["Ca", "1d", 0.5, 0.5, 0.5], ["F", "2e", 0, 0.5, 0.5], ["F", "2f", 0, 0.5, 0], ["F", "2h", 0.5, 0.5, 0.2449]], "relaxed_in": "r²SCAN", "starting_structure": "a calculated one from the Alexandria database"}, "ground_state": {"method": "r²SCAN", "program": "dft", "energy_above_hull_meV_per_atom": 41, "band_gap_eV": 0.0, "magnetic_order": "antiferromagnetic", "kind_of_order_is_decided_in_this_method": false}, "notes_on_the_results": {"notes": ["The remaining notes are on the crystal's structure and ground state.", "The magnetic order is undecided, since the lowest states are too close to rank with confidence."]}, "run_times": {"this_property": ["HSE06 single point with band energies (20 atoms, 50 k-points, bands at 3 k-points, spin-polarised): 25 s on 16 vCPUs (AMD EPYC).", "HSE06 single point with band energies (20 atoms, 50 k-points, bands at 3 k-points, spin-polarised): 51 s on 32 vCPUs (Intel Xeon).", "PBEsol+U single point, 2 runs (20 atoms, 16 k-points, spin-polarised): 11 to 13 s each on 4 vCPUs (Intel Xeon).", "PBEsol+U search for the lowest filling of the orbitals (20 atoms, 16 k-points, spin-polarised, light settings): 2.5 min on 4 vCPUs (Intel Xeon).", "Together these used 45 vCPU-minutes."]}}